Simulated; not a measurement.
{"formula": "C24H22CuN4O4", "space_group": "P-1", "property": "magnetic ground state among collinear orders", "method": {"name": "r²SCAN+rVV10", "program": "dft", "known_error": "On insulators without a U in our tests, it told rightly whether a magnet has a net moment or is an antiferromagnet in 124 of 135, missed measured ordered moments by 0.4 μB on average, and gave an order to 9 of 22 that really have none. Its competing phases and elements may have used any of our builds. Put on one zero, their energies agreed within 0.13 meV per atom in nine of ten, but about one magnetic run in fifty ended in another state."}, "notes": ["The moments are spins alone, and a site's is that within a sphere whose radius is about 0.4 of its atom's shortest bond.", "A label such as O1 counts that element's sites, in the structure's order.", "r²SCAN binds monovalent Cu in oxides too weakly against divalent Cu and the metal, by about 0.1 eV for each Cu atom in our test against measurement. So it makes Cu₂O unstable against CuO and Cu, though the real one is stable.", "Without a U, the gap in r²SCAN+rVV10 of a compound with moments on an open d shell can be several times too narrow."], "caution": "Some of these results are doubtful; see the notes after them.", "structure": {"cell": {"a": 6.41, "b": 7.034, "c": 11.36, "alpha": 92.41, "beta": 98.16, "gamma": 95.72}, "sites": [["N", "2i", 0.2556, 0.6735, 0.9454], ["N", "2i", 0.4012, 0.7471, 0.8747], ["H", "2i", 0.0089, 0.701, 0.767], ["H", "2i", 0.1093, 0.3037, 0.4504], ["H", "2i", 0.0867, 0.5394, 0.1127], ["H", "2i", 0.1549, 0.7505, 0.4109], ["H", "2i", 0.1882, 0.1224, 0.6567], ["H", "2i", 0.2135, 0.7321, 0.2104], ["H", "2i", 0.2422, 0.3694, 0.702], ["H", "2i", 0.3295, 0.5144, 0.2052], ["H", "2i", 0.3447, 0.1914, 0.2915], ["H", "2i", 0.4542, 0.2271, 0.702], ["H", "2i", 0.4625, 0.1935, 0.5071], ["Cu", "1a", 0, 0, 0], ["C", "2i", 0.0584, 0.7211, 0.584], ["C", "2i", 0.1229, 0.7211, 0.7058], ["C", "2i", 0.2062, 0.751, 0.5061], ["C", "2i", 0.2405, 0.6129, 0.1515], ["C", "2i", 0.2669, 0.1805, 0.8431], ["C", "2i", 0.2911, 0.2266, 0.718], ["C", "2i", 0.3389, 0.7511, 0.7512], ["C", "2i", 0.3558, 0.6845, 0.0551], ["C", "2i", 0.4066, 0.1915, 0.0585], ["C", "2i", 0.4203, 0.7812, 0.552], ["C", "2i", 0.4304, 0.2302, 0.9389], ["C", "2i", 0.4886, 0.782, 0.6737], ["O", "2i", 0.0898, 0.0942, 0.8569], ["O", "2i", 0.2489, 0.1149, 0.1019]], "relaxed_in": "r²SCAN+rVV10", "starting_structure": "a measured one from the Crystallography Open Database"}, "values": {"magnetic_order": "ferromagnetic", "kind_of_order_is_decided_in_this_method": false, "net_moment_μB_per_formula_unit": 1.0, "magnetisation_T": 0.023, "site_moments_μB": {"Cu": 0.67, "O1": 0.06, "O2": 0.06}}, "ground_state": {"method": "r²SCAN+rVV10", "program": "dft", "energy_above_hull_meV_per_atom": 213}, "notes_on_the_results": {"notes": ["The lowest orders that were compared lie within 1 meV per magnetic atom of each other, so in this method the crystal would order only below about 10 K, if at all, unless other pairs of spins couple more strongly.", "The magnetic order is undecided, since the lowest states are too close to rank with confidence. One of them has opposed spins and no net moment, and the values are for another.", "This is the lowest state found from nine collinear starts. With the full k-points, and relaxed only where that promised a gain, the best other state, in which the share of Cu–Cu pairs that are opposed is none at 6.41 Å, none at 7.03 Å and all at 11.36 Å, lies within 0.1 meV per Cu of it."]}}